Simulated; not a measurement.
{"formula": "KGdNiO3", "space_group": "Cmcm", "property": "band gap", "method": {"name": "HSE06, without phonons or spin–orbit coupling", "program": "dft", "known_error": "In our tests on 44 magnetic insulators of 3d metals, HSE06 missed the measured gap, mostly an edge of absorption, by 0.7 eV on average, and was usually too wide."}, "notes": ["Whether the gap is direct is judged in the zone of the magnetic cell, which is twice as large as the crystal's primitive cell and folds its bands.", "Excitations within a partly filled d shell can absorb light far below this gap.", "HSE06 with spin–orbit coupling isn't set up here for magnets.", "The remaining notes are on the crystal's structure and ground state.", "r²SCAN+U can choose the wrong magnetic order, or give one to a crystal that really has none."], "caution": "The crystal's structure or ground state is in some doubt; see the notes after the results.", "structure": {"cell": {"a": 3.515, "b": 12.112, "c": 9.333}, "sites": [["K", "4c", 0, 0.281, 0.25], ["Gd", "4a", 0, 0, 0], ["Ni", "4c", 0, 0.5551, 0.25], ["O", "4c", 0, 0.9649, 0.25], ["O", "8f", 0, 0.3865, 0.5603]], "relaxed_in": "r²SCAN+U (U = 2.4 eV on Ni)", "starting_structure": "a calculated one from the Open Quantum Materials Database"}, "values": {"band_gap_eV": 3.45, "gap_type": "indirect", "least_direct_gap_eV": 3.51, "band_gap_with_spin_orbit_eV": null, "sizes_of_the_largest_moments_within_atomic_spheres_μB": {"Gd": 6.86, "Ni": 1.59}}, "ground_state": {"method": "r²SCAN+U", "program": "dft", "energy_above_hull_meV_per_atom": 192, "band_gap_eV": 2.33, "magnetic_order": "antiferromagnetic"}, "notes_on_the_results": {"notes": ["The remaining notes are on the crystal's structure and ground state.", "In rougher runs, whose k-points may differ, another magnetic order lies only 0.3 meV per Gd or Ni atom above the one that is given, and has a gap in r²SCAN+U that is about 0.6 eV narrower."]}, "run_times": {"this_property": ["HSE06 single point with band energies (24 atoms, 20 k-points, bands at 8 k-points, spin-polarised): 45 s on 16 vCPUs (AMD EPYC)."]}}